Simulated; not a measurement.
{"formula": "Sc2O2IBr", "space_group": "C2/m", "property": "effective masses", "method": {"name": "r²SCAN+rVV10 without spin–orbit coupling or phonons, as the bare bands' conductivity masses, averaged over each edge's carriers at 300 K", "program": "The DFT code and BoltzTraP2 26.3.1", "known_error": "In our tests against HSE06 with spin–orbit coupling, r²SCAN's mean masses were 8% off for the electrons of 12 semiconductors and 13% off for the holes of nine, which were mostly too light."}, "notes": ["The layers lie in the bc plane.", "A carrier's mass is the harmonic mean over directions.", "The distance to the next band is the least at one k-point, among the states within 0.1 eV of the edge.", "Spin–orbit coupling on its heavy atoms can change the masses markedly.", "Values are capped at 50 mₑ. A heavier mass is only rough, and the interpolation's noise can make it far too light.", "Coordinates of k are in the reciprocal axes of the conventional cell.", "The remaining notes are on the crystal's structure and ground state.", "The gap in r²SCAN+rVV10 is typically 20 to 30% too narrow, by our tests.", "With spin–orbit coupling a gap in r²SCAN+rVV10 is usually too narrow, so it needn't be nearer the real one than the gap without."], "caution": "Some of these results are doubtful; see the notes after them.", "structure": {"cell": {"a": 18.515, "b": 3.82, "c": 7.094, "beta": 93.04}, "sites": [["Sc", "4i", 0.196, 0, 0.1166], ["Sc", "4i", 0.1985, 0, 0.6189], ["O", "4i", 0.2555, 0, 0.3715], ["O", "4i", 0.2575, 0, 0.8807], ["I", "4i", 0.4058, 0, 0.6459], ["Br", "4i", 0.0883, 0, 0.8486]], "relaxed_in": "r²SCAN+rVV10", "starting_structure": "a calculated one, made by putting other elements into a structure from the Materials Project or the Crystallography Open Database and relaxing it with the learned potential PET-OMat"}, "values": {"electron_mass_mₑ": 2.0, "electron_masses_by_direction_mₑ": {"along c": 0.98, "along b": 2.3, "normal to the bc plane": "over 50"}, "electron_mass_within_layers_mₑ": 1.4, "electron_density_of_states_mass_mₑ": 3.7, "effective_density_of_conduction_states_at_300_K_per_cm3": 1.8e+20, "conduction_bottom_at": "near k = (0, 0.5, 0.5)", "distance_to_the_next_conduction_band_eV": 0.02, "hole_mass_mₑ": 0.73, "hole_masses_by_direction_mₑ": {"along b": 0.26, "at 18° from the normal to the ab plane": 6.0, "at 18° from a": 18}, "hole_mass_within_layers_mₑ": 0.49, "hole_density_of_states_mass_mₑ": 3.5, "effective_density_of_valence_states_at_300_K_per_cm3": 1.6e+20, "valence_top_at": "near k = (0.81, 0, −0.14)", "distance_to_the_next_valence_band_eV": 0.0}, "ground_state": {"method": "r²SCAN+rVV10", "program": "dft", "energy_above_hull_meV_per_atom": 0, "magnetic_order": "none"}, "notes_on_the_results": {"notes": ["Electrons, whose edge lies at a point near k = (0, 0.5, 0.5): 0.98 mₑ along c, 2.32 along b and 53 normal to the bc plane, with a harmonic mean of 2.05. Within the layers the mass runs from 0.98 mₑ along c to 2.32 along b, with a harmonic mean of 1.38. Their density-of-states mass, with all bands and valleys, is 3.70 mₑ. At the edge's own wavevector, the next band lies 0.05 eV higher. Among the states within 0.1 eV of the edge, that vertical distance falls to about 0.02 eV.", "With spin–orbit coupling the valence top is at Γ, so the holes' masses may differ from these."]}, "run_times": {"this_property": ["r²SCAN+rVV10 single point with band energies, 5 runs (12 atoms, 36 k-points): from 7 s (bands at 69 k-points) to 20 s (bands at 320 k-points) on 16 vCPUs (AMD EPYC), summing to 61 s.", "r²SCAN+rVV10 single point with band energies, 2 runs (12 atoms, 36 k-points): 8 s (bands at 5 k-points) and 9 s (bands at 2 k-points) on 4 vCPUs.", "BoltzTraP2, band interpolation and Boltzmann transport (12 atoms, 6 bands, 573 irreducible k-points): 31 s on 4 vCPUs (Intel Xeon).", "Together these used 19 vCPU-minutes."]}}